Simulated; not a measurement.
{"formula": "Ir2Sn3", "space_group": "P6_3/mmc", "property": "plasma frequency and Fermi velocity", "method": {"name": "r²SCAN", "program": "The DFT code and BoltzTraP2 26.3.1", "known_error": "In our tests on 28 metals, its plasma frequencies missed the measured ones by 13% in the median and were mostly too high, most of all in the magnets Fe and FeSn, at 1.7 and 2.6 times the measured."}, "notes": ["BoltzTraP2 interpolated the bands from 1408 irreducible k-points. The sums over the Fermi surface are at 300 K, without spin–orbit coupling. The plasma frequency is Drude's, unscreened. All electrons are taken to have one mean free path λ, which isn't calculated. Correlations that make electrons heavier are left out."], "values": {"plasma_frequency_eV": 5.2, "rms_fermi_velocity_1e5_m_per_s": 8.26, "resistivity_times_mean_free_path_1e-16_ohm_m2": 15.4, "lowest_plasma_frequency_eV": 3.3, "highest_plasma_frequency_eV": 5.92, "resistivity_times_mean_free_path_along_best_axis_1e-16_ohm_m2": 11.9, "resistivity_times_mean_free_path_along_worst_axis_1e-16_ohm_m2": 37.1}, "structure": {"cell": {"a": 4.231, "c": 13.31}, "sites": [["Ir", "4f", "1/3", "2/3", 0.1455], ["Sn", "2b", 0, 0, 0.25], ["Sn", "4f", "1/3", "2/3", 0.5672]], "relaxed_in": "r²SCAN", "starting_structure": "a calculated one from the Alexandria database"}, "ground_state": {"method": "r²SCAN", "program": "dft", "energy_above_hull_meV_per_atom": 21, "magnetic_order": "none"}, "notes_on_the_results": {"notes": ["The plasma frequency is 5.92 eV in the ab plane and 3.30 along c, with a root mean square of 5.20. On their own k-mesh, these sums have 0.31 states per eV and atom at the Fermi level.", "The resistivity times λ is 11.9 × 10⁻¹⁶ Ω m² in the ab plane and 37.1 along c, with a harmonic mean of 15.4."]}, "run_times": {"this_property": ["r²SCAN single point with band energies, 2 runs (10 atoms, 243 k-points): 20 s (bands at 48 k-points) and 25 s (bands at 90 k-points) on 4 vCPUs (AMD EPYC).", "r²SCAN single point with band energies, 7 runs (10 atoms, 243 k-points): from 13 s (bands at 208 k-points) to 30 s (bands at 1,408 k-points) on 16 vCPUs (AMD EPYC), summing to 2.2 min.", "BoltzTraP2, band interpolation and Boltzmann transport, 5 runs (10 atoms): from 8 s (8 bands, 90 irreducible k-points) to 23 s (8 bands, 1,408 irreducible k-points) on 4 vCPUs (AMD EPYC), summing to 61 s.", "Together these used 42 vCPU-minutes."]}}